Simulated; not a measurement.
{"series": "AlN with 2 B on cation sites, in a cell of 48 formula units, as a film", "what_changes": "the strain", "about": "These values are gathered from the members' own records, and the series may have further members that aren't given here. A pair of members is compared in the methods that have both. The methods disagree on it if two put it in opposite orders, each by more than any stated margin, and it's otherwise too close to tell if one is within that margin. Signs are counted likewise. A percentage is null where the mean size is within the margin. Agreement between methods doesn't show that they're right.", "quantities": [{"quantity": "the wurtzite phase's gap, in eV", "methods_and_checks": ["DFT, from structures that the learned potential PET-MAD proposed. Each semilocal functional has its own relaxations, and any other method is a single point on those of r²SCAN+rVV10. A film is a bulk cell, strained from its own composition's stress-free wurtzite phase. The gap counts a defect's level. The nearest checks against measurements follow. The HSE06 gap, against AlScN, AlBN, AlYN and ZnMgO films: 12% off on 13 values (mark 10%); the changes are 39% off; 7 of 8 go the right way. This missed our marks."], "members": [{"member": "-3%", "r²SCAN+rVV10": 5.3, "r²SCAN": 5.31, "PBEsol": 4.49, "LDA": 4.67, "HSE06": 6.07}, {"member": "-2%", "r²SCAN+rVV10": 5.26, "r²SCAN": 5.27, "PBEsol": 4.45, "LDA": 4.76, "HSE06": 6.02}, {"member": "-1%", "r²SCAN+rVV10": 5.12, "r²SCAN": 5.13, "PBEsol": 4.34, "LDA": 4.64, "HSE06": 5.87}, {"member": "0%", "r²SCAN+rVV10": 4.92, "r²SCAN": 4.93, "PBEsol": 4.14, "LDA": 4.44, "HSE06": 5.66}, {"member": "1%", "r²SCAN+rVV10": 4.71, "r²SCAN": 4.72, "PBEsol": 3.94, "LDA": 4.24, "HSE06": 5.46}, {"member": "2%", "r²SCAN+rVV10": 4.51, "r²SCAN": 4.52, "PBEsol": 3.75, "LDA": 4.04, "HSE06": 5.25}, {"member": "3%", "r²SCAN+rVV10": 4.31, "r²SCAN": 4.32, "PBEsol": 3.56, "LDA": 3.84, "HSE06": 5.05}], "agreement": {"margin": 0.03, "all methods": {"on_each_member's_sign": {"agree": 7, "disagree": 0}, "on_each_pair's_order": {"agree": 19, "disagree": 1, "too_close_to_tell": 1}}, "r²SCAN against r²SCAN+rVV10": {"on_each_member's_sign": {"agree": 7, "disagree": 0}, "on_each_pair's_order": {"agree": 21, "disagree": 0}, "mean_difference": 0.01, "mean_absolute_difference_as_percent_of_the_mean_size": 0.2, "mean_absolute_difference_in_changes_between_members_as_percent_of_their_mean_size": 0.0}, "PBEsol against r²SCAN+rVV10": {"on_each_member's_sign": {"agree": 7, "disagree": 0}, "on_each_pair's_order": {"agree": 21, "disagree": 0}, "mean_difference": -0.78, "mean_absolute_difference_as_percent_of_the_mean_size": 16.0, "mean_absolute_difference_in_changes_between_members_as_percent_of_their_mean_size": 5.9}, "LDA against r²SCAN+rVV10": {"on_each_member's_sign": {"agree": 7, "disagree": 0}, "on_each_pair's_order": {"agree": 19, "disagree": 1, "too_close_to_tell": 1}, "mean_difference": -0.5, "mean_absolute_difference_as_percent_of_the_mean_size": 10.3, "mean_absolute_difference_in_changes_between_members_as_percent_of_their_mean_size": 11.3}, "HSE06 against r²SCAN+rVV10": {"on_each_member's_sign": {"agree": 7, "disagree": 0}, "on_each_pair's_order": {"agree": 21, "disagree": 0}, "mean_difference": 0.75, "mean_absolute_difference_as_percent_of_the_mean_size": 15.4, "mean_absolute_difference_in_changes_between_members_as_percent_of_their_mean_size": 2.9}}}, {"quantity": "the barrier to uniform reversal by the layered hexagonal structure, in meV per formula unit", "methods_and_checks": ["DFT, from structures that the learned potential PET-MAD proposed. Each semilocal functional has its own relaxations, and any other method is a single point on those of r²SCAN+rVV10. A film is a bulk cell, strained from its own composition's stress-free wurtzite phase. A barrier is its top over the starting state, so it leaves out the larger climb from any lower structure on the way. Barriers have no measured values. The nearest checks against measurements follow, for r²SCAN+rVV10. The steepest slope of a uniform reversal's energy against its polarisation, in stress-free cells, against alloy films' coercive fields: 4.0 times as large on 9 values (mark 50%). This missed our marks. In clamped AlScN it's 6 times. Films switch by nuclei and moving walls. That slope's relative changes, against those of coercive fields: the changes are 39% off; 12 of 14 go the right way. This met our marks."], "members": [{"member": "-3%", "r²SCAN+rVV10": 657.4, "r²SCAN": 650.1, "PBEsol": 624.4, "LDA": 647.0, "HSE06": 649.0}, {"member": "-2%", "r²SCAN+rVV10": 576.2, "r²SCAN": 573.7, "PBEsol": 542.1, "LDA": 560.1, "HSE06": 569.4}, {"member": "-1%", "r²SCAN+rVV10": 498.8, "r²SCAN": 499.2, "PBEsol": 465.2, "LDA": 479.1, "HSE06": 493.5}, {"member": "0%", "r²SCAN+rVV10": 426.3, "r²SCAN": 428.8, "PBEsol": 393.8, "LDA": 403.9, "HSE06": 422.1}, {"member": "1%", "r²SCAN+rVV10": 358.2, "r²SCAN": 362.4, "PBEsol": 327.2, "LDA": 334.0, "HSE06": 355.1}, {"member": "2%", "r²SCAN+rVV10": 293.9, "r²SCAN": 299.5, "PBEsol": 264.8, "LDA": 268.7, "HSE06": 291.9}, {"member": "3%", "r²SCAN+rVV10": 232.9, "r²SCAN": 239.6, "PBEsol": 206.1, "LDA": 207.3, "HSE06": 231.8}], "agreement": {"margin": 2.0, "all methods": {"on_each_member's_sign": {"agree": 7, "disagree": 0}, "on_each_pair's_order": {"agree": 21, "disagree": 0}}, "r²SCAN against r²SCAN+rVV10": {"on_each_member's_sign": {"agree": 7, "disagree": 0}, "on_each_pair's_order": {"agree": 21, "disagree": 0}, "mean_difference": 1.37, "mean_absolute_difference_as_percent_of_the_mean_size": 1.0, "mean_absolute_difference_in_changes_between_members_as_percent_of_their_mean_size": 3.1}, "PBEsol against r²SCAN+rVV10": {"on_each_member's_sign": {"agree": 7, "disagree": 0}, "on_each_pair's_order": {"agree": 21, "disagree": 0}, "mean_difference": -31.4, "mean_absolute_difference_as_percent_of_the_mean_size": 7.2, "mean_absolute_difference_in_changes_between_members_as_percent_of_their_mean_size": 1.7}, "LDA against r²SCAN+rVV10": {"on_each_member's_sign": {"agree": 7, "disagree": 0}, "on_each_pair's_order": {"agree": 21, "disagree": 0}, "mean_difference": -20.5, "mean_absolute_difference_as_percent_of_the_mean_size": 4.7, "mean_absolute_difference_in_changes_between_members_as_percent_of_their_mean_size": 3.5}, "HSE06 against r²SCAN+rVV10": {"on_each_member's_sign": {"agree": 7, "disagree": 0}, "on_each_pair's_order": {"agree": 21, "disagree": 0}, "mean_difference": -4.41, "mean_absolute_difference_as_percent_of_the_mean_size": 1.0, "mean_absolute_difference_in_changes_between_members_as_percent_of_their_mean_size": 1.7}}}, {"quantity": "the barrier on the lowest free path found, in meV per formula unit", "methods_and_checks": ["DFT, from structures that the learned potential PET-MAD proposed. Each semilocal functional has its own relaxations, and any other method is a single point on those of r²SCAN+rVV10. A film is a bulk cell, strained from its own composition's stress-free wurtzite phase. A barrier is its top over the starting state, so it leaves out the larger climb from any lower structure on the way. On a free path the rows of atoms needn't reverse in step, so its barrier depends on the cell's size. The main method is r²SCAN+rVV10. The other methods have only the saddle that is highest in the main one. Barriers have no measured values. The nearest checks against measurements follow, for r²SCAN+rVV10. The steepest slope of a uniform reversal's energy against its polarisation, in stress-free cells, against alloy films' coercive fields: 4.0 times as large on 9 values (mark 50%). This missed our marks. In clamped AlScN it's 6 times. Films switch by nuclei and moving walls. That slope's relative changes, against those of coercive fields: the changes are 39% off; 12 of 14 go the right way. This met our marks."], "members": [{"member": "-3%", "r²SCAN+rVV10": 98.1, "r²SCAN": 93.6, "PBEsol": 96.1, "LDA": 100.3, "HSE06": 94.4}, {"member": "-2%", "r²SCAN+rVV10": 95.0, "r²SCAN": 90.8, "PBEsol": 92.8, "LDA": 96.8, "HSE06": 91.5}, {"member": "-1%", "r²SCAN+rVV10": 91.5, "r²SCAN": 87.6, "PBEsol": 89.3, "LDA": 93.0, "HSE06": 88.2}, {"member": "0%", "r²SCAN+rVV10": 87.7, "r²SCAN": 84.1, "PBEsol": 85.3, "LDA": 88.7, "HSE06": 84.6}, {"member": "1%", "r²SCAN+rVV10": 83.4, "r²SCAN": 80.2, "PBEsol": 80.7, "LDA": 83.9, "HSE06": 80.5}, {"member": "2%", "r²SCAN+rVV10": 79.4, "r²SCAN": 76.5, "PBEsol": 76.5, "LDA": 79.4, "HSE06": 76.8}, {"member": "3%", "r²SCAN+rVV10": 75.1, "r²SCAN": 72.4, "PBEsol": 72.3, "LDA": 75.0, "HSE06": 72.6}], "agreement": {"margin": 2.0, "all methods": {"on_each_member's_sign": {"agree": 7, "disagree": 0}, "on_each_pair's_order": {"agree": 21, "disagree": 0}}, "r²SCAN against r²SCAN+rVV10": {"on_each_member's_sign": {"agree": 7, "disagree": 0}, "on_each_pair's_order": {"agree": 21, "disagree": 0}, "mean_difference": -3.57, "mean_absolute_difference_as_percent_of_the_mean_size": 4.1, "mean_absolute_difference_in_changes_between_members_as_percent_of_their_mean_size": 8.0}, "PBEsol against r²SCAN+rVV10": {"on_each_member's_sign": {"agree": 7, "disagree": 0}, "on_each_pair's_order": {"agree": 21, "disagree": 0}, "mean_difference": -2.46, "mean_absolute_difference_as_percent_of_the_mean_size": 2.8, "mean_absolute_difference_in_changes_between_members_as_percent_of_their_mean_size": 4.1}, "LDA against r²SCAN+rVV10": {"on_each_member's_sign": {"agree": 7, "disagree": 0}, "on_each_pair's_order": {"agree": 21, "disagree": 0}, "mean_difference": 0.986, "mean_absolute_difference_as_percent_of_the_mean_size": 1.2, "mean_absolute_difference_in_changes_between_members_as_percent_of_their_mean_size": 10.6}, "HSE06 against r²SCAN+rVV10": {"on_each_member's_sign": {"agree": 7, "disagree": 0}, "on_each_pair's_order": {"agree": 21, "disagree": 0}, "mean_difference": -3.09, "mean_absolute_difference_as_percent_of_the_mean_size": 3.5, "mean_absolute_difference_in_changes_between_members_as_percent_of_their_mean_size": 5.4}}}, {"quantity": "the polarisation that reverses by the layered hexagonal structure, in μC/cm²", "methods_and_checks": ["DFT, from structures that the learned potential PET-MAD proposed. Each semilocal functional has its own relaxations, and any other method is a single point on those of r²SCAN+rVV10. A film is a bulk cell, strained from its own composition's stress-free wurtzite phase. The nearest checks against measurements follow, for r²SCAN+rVV10. The polarisation, against the remanent one of AlScN, AlBN, AlYN, AlGdN, GaScN and ZnMgO films: 7% off on 15 values (mark 10%); the changes are 37% off; 6 of 6 go the right way. This met our marks."], "members": [{"member": "-3%", "r²SCAN+rVV10": 151.8, "r²SCAN": 151.3, "PBEsol": 151.1, "LDA": 153.8}, {"member": "-2%", "r²SCAN+rVV10": 146.8, "r²SCAN": 146.4, "PBEsol": 145.9, "LDA": 148.4}, {"member": "-1%", "r²SCAN+rVV10": 141.9, "r²SCAN": 141.6, "PBEsol": 140.9, "LDA": 143.2}, {"member": "0%", "r²SCAN+rVV10": 137.1, "r²SCAN": 136.8, "PBEsol": 135.9, "LDA": 138.2}, {"member": "1%", "r²SCAN+rVV10": 132.5, "r²SCAN": 132.2, "PBEsol": 131.1, "LDA": 133.1}, {"member": "2%", "r²SCAN+rVV10": 127.8, "r²SCAN": 127.8, "PBEsol": 126.2, "LDA": 128.1}, {"member": "3%", "r²SCAN+rVV10": 123.2, "r²SCAN": 123.3, "PBEsol": 121.3, "LDA": 123.0}], "agreement": {"margin": 0.3, "all methods": {"on_each_member's_sign": {"agree": 7, "disagree": 0}, "on_each_pair's_order": {"agree": 21, "disagree": 0}}, "r²SCAN against r²SCAN+rVV10": {"on_each_member's_sign": {"agree": 7, "disagree": 0}, "on_each_pair's_order": {"agree": 21, "disagree": 0}, "mean_difference": -0.243, "mean_absolute_difference_as_percent_of_the_mean_size": 0.2, "mean_absolute_difference_in_changes_between_members_as_percent_of_their_mean_size": 2.0}, "PBEsol against r²SCAN+rVV10": {"on_each_member's_sign": {"agree": 7, "disagree": 0}, "on_each_pair's_order": {"agree": 21, "disagree": 0}, "mean_difference": -1.24, "mean_absolute_difference_as_percent_of_the_mean_size": 0.9, "mean_absolute_difference_in_changes_between_members_as_percent_of_their_mean_size": 4.1}, "LDA against r²SCAN+rVV10": {"on_each_member's_sign": {"agree": 7, "disagree": 0}, "on_each_pair's_order": {"agree": 21, "disagree": 0}, "mean_difference": 0.957, "mean_absolute_difference_as_percent_of_the_mean_size": 0.7, "mean_absolute_difference_in_changes_between_members_as_percent_of_their_mean_size": 7.4}}}]}